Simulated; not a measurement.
{"formula": "MgPdPt2O6", "space_group": "Cmmm", "property": "point defect", "of": {"defect": "Fe on Mg's site"}, "method": {"name": "DD-RSH-CAM supercell at one k-point, with the atoms held where r²SCAN left them after a search in PBEsol, and corrected for its size", "program": "VASP 6.6.1, with our DFT code for the band gap and the permittivities, and pydefect 0.10.1 for the correction", "known_error": "Only four levels of V to Ni in semiconductors were checked, which were 0.5 eV from measured ones on average and up to 1.2."}, "notes": ["Charges from +2 to −2 were calculated, in a supercell of 80 atoms whose images lie 9.5 Å apart. There, at one mean-value k-point, away from Γ, VASP relaxed 25 defect structures with PBEsol, and then, with r²SCAN, the best at each charge that the defect held. A relaxation stops, often at its first step in the second functional, once it is predicted to gain under 4 meV more in the first or 8 meV in the second, and that gain is counted. One that runs out of steps may have up to 50 meV left. The size correction (after Kumagai and Oba) uses a static permittivity of 11.5 to 13.6 by axis.", "Where Fe has a partly filled d or f shell, its levels are less sure, since its structures and spins come from semilocal functionals, and a hybrid too can misplace such a shell.", "An electron that might trap itself beside it wasn't sought. Only the nearest neighbours are listed, so longer bonds may be left out."], "caution": "The crystal's structure or ground state is in some doubt; see the notes after the results.", "structure": {"cell": {"a": 7.079, "b": 9.92, "c": 3.17}, "sites": [["Mg", "2a", 0, 0, 0], ["Pd", "2b", 0.5, 0, 0], ["Pt", "4f", 0.25, 0.25, 0.5], ["O", "4j", 0, 0.1482, 0.5], ["O", "8p", 0.2125, 0.3723, 0]], "relaxed_in": "r²SCAN", "starting_structure": "a calculated one from the Open Quantum Materials Database"}, "values": {"host_band_gap_eV": 2.64, "stable_charges": [1, 0], "transition_levels": [{"charges": "+1/0", "above_valence_band_eV": 1.23, "below_conduction_band_eV": 1.41}]}, "ground_state": {"method": "r²SCAN", "program": "our DFT code", "energy_above_hull_meV_per_atom": 0, "magnetic_order": "none"}, "notes_on_the_results": {"notes": ["VASP then ran DD-RSH-CAM on four of the defect's structures and on the perfect cell, with the atoms held. Those are the states that were stable in r²SCAN or might become so, with any other spin that lay lowest in PBEsol but that neither of the two could hold, and the hybrid hasn't tested any other charge. The valence-band top is the perfect cell's highest level, moved by r²SCAN's step from its k-point to the true top, and the gap of 2.6 eV is DD-RSH-CAM's by our DFT code. These values leave out spin–orbit coupling, which hardly changes the ground state's gap. DD-RSH-CAM's share of exact exchange falls from 100% at short range to 12% at long range, which is the inverse of the crystal's electronic permittivity, and is half way between at 0.3 Å. Where a band edge is made of d levels whose shell isn't full, DD-RSH-CAM's gap can be far too wide: by 1 to 3 eV in the monoxides from MnO to NiO (Liu et al., 2020, J. Phys.: Condens. Matter 32, 015502). In our tests it is 0.7 eV too wide in TiO₂, whose shell is empty, and in LiCoO₂, whose cobalt has no moment, it is 6.5 eV where HSE06 gives 4.2.", "As the Fermi level rises through the gap, the defect's charge goes from +1 to 0. (+1/0) lies 1.23 eV above the valence-band top and 1.41 eV below the conduction-band bottom. No negative state was found to be stable in the gap.", "Counting from the valence-band top, the study from r²SCAN's energies, in HSE06's gap of 2.2 eV, has (+1/0) at 0.86 eV. That puts (+1/0) 1.31 eV below HSE06's conduction-band bottom.", "At a charge of 0, with four unpaired electrons and 96% of the atoms' spin on one Fe, it has 8 O at 2.13 to 2.40 Å, where Mg had 8 O at 2.16 to 2.40 Å. At a charge of +1, with five unpaired electrons and 90% of the atoms' spin on one Fe, it has 8 O at 2.10 to 2.38 Å, where Mg had 8 O at 2.16 to 2.40 Å.", "These further numbers aren't settled. A state at a charge of +2 isn't counted, since a carrier is held only weakly or loosely, and a distortion that wasn't calculated might trap it. If it is counted, then by DD-RSH-CAM's own states, at +2, +1, 0 and −2, the uncounted state at a charge of +2 misses being stable by 0.14 eV. The energy of so spread a hole depends on the cell. At its one k-point, the perfect crystal's highest filled level lies 0.41 eV below the valence-band top, and the hole gains up to 0.22 eV by exchange with itself.", "The remaining notes are on the crystal's structure and ground state.", "In our tests on compounds of Rh, Ir, Pd, Pt or Au with oxygen or a halogen, so narrow a gap in r²SCAN was typically 45 to 65% narrower than HSE06's, which may itself be too wide."]}, "run_times": {"this_property": ["Our DFT code, r²SCAN DFPT permittivity and Born charges with their ground state (10 atoms, 240 k-points, further k-points of its own for the field's response): 24 s on 16 vCPUs (AMD EPYC).", "Our DFT code, RPA@r²SCAN dielectric matrix at one q-point with its ground state (10 atoms, 9 k-points, 999 empty bands, 150 eV screening cutoff): 7 s on 16 vCPUs (AMD EPYC).", "Our DFT code, DD-RSH-CAM single point (10 atoms, 150 k-points): 55 s on 16 vCPUs (AMD EPYC).", "Our DFT code, DD-RSH-CAM's screened stand-in single point with band energies (10 atoms, 150 k-points, bands at 5 k-points): 51 s on 16 vCPUs (AMD EPYC).", "Our DFT code, r²SCAN single point (10 atoms, 105 k-points): 7 s on 4 vCPUs (AMD EPYC).", "Our DFT code, HSE06 single point with band energies (10 atoms, 150 k-points, bands at 5 k-points): 94 s on 16 vCPUs (AMD EPYC).", "Our DFT code, r²SCAN single point with band energies (10 atoms, 150 k-points, bands at 4 k-points): 8 s on 4 vCPUs (AMD EPYC).", "Our DFT code, r²SCAN DFPT Γ-point phonons, permittivity and Born charges with their ground state (10 atoms, 240 k-points, further k-points of its own for the field's response): 43 s on 16 vCPUs (AMD EPYC).", "pydefect, finite-size charge corrections, 29 runs: 2 to 3 s each on 4 vCPUs, summing to 63 s.", "Its runs, timed or not, include those on the perfect crystal, and the semilocal search for the defect's structures."]}}